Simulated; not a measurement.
{"formula": "Ag2Au8In3", "space_group": "C2/m", "property": "electric field gradients and quadrupole couplings", "method": {"name": "r²SCAN", "program": "dft", "known_error": "These runs use's own PAW data, which differ from the ground state's."}, "notes": ["The gradients are for atoms at rest. Vzz is the tensor's principal value of largest size. A coupling is the size of eQVzz/h, for the isotope's tabulated quadrupole moment Q (Stone, IAEA, INDC(NDS)-0833, 2021). A site's number counts its element's sites in the structure's order.", "Spin–orbit coupling is left out, which can move the gradients at and beside Au and In. In our tests it moved some heavy elements' by next to nothing, and Bi's in Bi₂Se₃ by over half.", "At Ag, In1 and In2, a coarser mesh of k-points may change the gradient by up to a quarter, or by 0.04 × 10²¹ V/m² where it is small."], "caution": "Some of these results are doubtful; see the notes after them.", "structure": {"cell": {"a": 10.5, "b": 9.681, "c": 5.261, "beta": 111.37}, "sites": [["Ag", "4i", 0.2893, 0, 0.1209], ["Au", "4i", 0.1448, 0, 0.5537], ["Au", "4i", 0.427, 0, 0.7031], ["Au", "8j", 0.1675, 0.2524, 0.1636], ["In", "2a", 0, 0, 0], ["In", "4h", 0, 0.2555, 0.5]], "relaxed_in": "r²SCAN", "starting_structure": "a calculated one from the Alexandria database"}, "values": {"sites": {"Ag": {"Vzz_1e21_V_per_m2": 0.93, "asymmetry": 0.4}, "Au1": {"Vzz_1e21_V_per_m2": -14.6, "asymmetry": 0.09, "Vzz_axis": "towards a neighbouring Au", "isotope": "197Au", "quadrupole_coupling_size_MHz": 193, "highest_NQR_line_MHz": 96.7}, "Au2": {"Vzz_1e21_V_per_m2": 8.61, "asymmetry": 0.96, "Vzz_axis": "along its bonds to Ag and Au", "isotope": "197Au", "quadrupole_coupling_size_MHz": 114, "highest_NQR_line_MHz": 65.2}, "Au3": {"Vzz_1e21_V_per_m2": 14.6, "asymmetry": 0.61, "Vzz_axis": "at 87° to its shortest bond (to Au)", "isotope": "197Au", "quadrupole_coupling_size_MHz": 193, "highest_NQR_line_MHz": 102}, "In1": {"Vzz_1e21_V_per_m2": -11.9, "asymmetry": 0.54, "isotope": "115In", "quadrupole_coupling_size_MHz": 222, "highest_NQR_line_MHz": 36.1}, "In2": {"Vzz_1e21_V_per_m2": 16.1, "asymmetry": 0.24, "isotope": "115In", "quadrupole_coupling_size_MHz": 301, "highest_NQR_line_MHz": 49.9}}}, "ground_state": {"method": "r²SCAN", "program": "dft", "energy_above_hull_meV_per_atom": 74, "magnetic_order": "none"}, "notes_on_the_results": {"notes": ["By Löwdin's projections in the DFT code, Au1's d orbitals hold 9.71 electrons, and dxy + dx²−y² − (dxz + dyz)/2 − dz² is +0.01, with z along the axis of Vzz; Au2's d orbitals hold 9.74 electrons, and dxy + dx²−y² − (dxz + dyz)/2 − dz² is −0.04, with z along the axis of Vzz; Au3's d orbitals hold 9.75 electrons, and dxy + dx²−y² − (dxz + dyz)/2 − dz² is −0.03, with z along the axis of Vzz. These counts move charge from anions to cations, so they compare only between sites with like neighbours, and to about 0.03 electron. A positive imbalance makes Vzz more positive, but uneven p orbitals, which aren't counted, often outweigh it.", "The gradient at Au1, Au2 and Au3 is less sure than the known error says. Those of linear gold(I) were 11 to 38% too small, and those of square-planar gold(III) up to 1.9 mm/s off, most of all where the measured one is near zero.", "Where the asymmetry is near 1, Vzz's sign and axis say little."]}, "run_times": {"this_property": ["r²SCAN single point with electric field gradients (13 atoms, 792 k-points): 30 s on 16 vCPUs (Intel Xeon).", "r²SCAN single point with electric field gradients on a coarser k-mesh as a check (13 atoms, 350 k-points): 1.9 min on 4 vCPUs (Intel Xeon).", "r²SCAN single point (13 atoms, 350 k-points): 16 s on 16 vCPUs (AMD EPYC).", "Together these used 20 vCPU-minutes."]}}